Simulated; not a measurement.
{"formula": "Mg2NiCu5", "space_group": "P4/mmm", "property": "plasma frequency and Fermi velocity", "method": {"name": "r²SCAN", "program": "The DFT code and BoltzTraP2 26.3.1", "known_error": "In our tests on 28 metals, its plasma frequencies missed the measured ones by 13% in the median and were mostly too high, most of all in the magnets Fe and FeSn, at 1.7 and 2.6 times the measured."}, "notes": ["BoltzTraP2 interpolated the bands from 195 irreducible k-points. The sums over the Fermi surface are at 300 K, without spin–orbit coupling. The plasma frequency is Drude's, unscreened. All electrons are taken to have one mean free path λ, which isn't calculated. Correlations that make electrons heavier are left out."], "caution": "The crystal's structure or ground state is in some doubt; see the notes after the results.", "structure": {"cell": {"a": 3.705, "c": 7.399}, "sites": [["Mg", "1a", 0, 0, 0], ["Mg", "1d", 0.5, 0.5, 0.5], ["Ni", "1b", 0, 0, 0.5], ["Cu", "1c", 0.5, 0.5, 0], ["Cu", "4i", 0, 0.5, 0.2528]], "relaxed_in": "r²SCAN", "starting_structure": "a calculated one from the Open Quantum Materials Database"}, "values": {"plasma_frequency_eV": 6.81, "rms_fermi_velocity_1e5_m_per_s": 7.97, "resistivity_times_mean_free_path_1e-16_ohm_m2": 8.72, "lowest_plasma_frequency_eV": 6.8, "highest_plasma_frequency_eV": 6.85, "resistivity_times_mean_free_path_along_best_axis_1e-16_ohm_m2": 8.46, "resistivity_times_mean_free_path_along_worst_axis_1e-16_ohm_m2": 8.86}, "ground_state": {"method": "r²SCAN", "program": "dft", "energy_above_hull_meV_per_atom": 80, "magnetic_order": "none"}, "notes_on_the_results": {"notes": ["The plasma frequency is 6.80 eV in the ab plane and 6.85 along c, with a root mean square of 6.81. On their own k-mesh, these sums have 0.36 states per eV and atom at the Fermi level.", "The resistivity times λ is 8.86 × 10⁻¹⁶ Ω m² in the ab plane and 8.46 along c, with a harmonic mean of 8.72.", "The remaining notes are on the crystal's structure and ground state.", "The crystal's relaxation moved far from the starting structure."]}, "run_times": {"this_property": ["r²SCAN single point with band energies, 2 runs (8 atoms, 432 k-points): 15 s (bands at 90 k-points) and 20 s (bands at 195 k-points) on 4 vCPUs.", "r²SCAN single point with band energies (8 atoms, 432 k-points, bands at 320 k-points): 10 s on 16 vCPUs (AMD EPYC).", "BoltzTraP2, band interpolation and Boltzmann transport, 2 runs (8 atoms, 6 bands): 14 s (90 irreducible k-points) and 17 s (195 irreducible k-points) on 4 vCPUs (Intel Xeon).", "Together these used 7.1 vCPU-minutes."]}}